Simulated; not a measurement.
{"formula": "HfIrPtZn", "space_group": "I-4m2", "property": "Mössbauer parameters", "of": {"nucleus": "193Ir"}, "method": {"name": "r²SCAN", "program": "dft", "known_error": "These runs use's own PAW data, which differ from the ground state's."}, "notes": ["Spin–orbit coupling is left out, which can move the gradients at and beside Hf, Ir and Pt. In our tests it moved some heavy elements' by next to nothing, and Bi's in Bi₂Se₃ by over half."], "values": {"sites": {"Ir": {"isomer_shift_mm_per_s": 0.19, "quadrupole_splitting_mm_per_s": 1.24, "Vzz_1e21_V_per_m2": 8.04, "asymmetry": 0, "Vzz_axis": "along c"}}}, "structure": {"cell": {"a": 4.139, "c": 7.317}, "sites": [["Hf", "2a", 0, 0, 0], ["Ir", "2c", 0, 0.5, 0.25], ["Pt", "2d", 0, 0.5, 0.75], ["Zn", "2b", 0, 0, 0.5]], "relaxed_in": "r²SCAN", "starting_structure": "a calculated one from the Alexandria database"}, "ground_state": {"method": "r²SCAN", "program": "dft", "energy_above_hull_meV_per_atom": 0, "magnetic_order": "none"}, "notes_on_the_results": {"notes": ["The parameters are for atoms at rest. Velocities are for the γ ray of 73 keV. The splitting has the sign of eQVzz, for the ground level's tabulated quadrupole moment Q of +751 mb (Stone, IAEA, INDC(NDS)-0833, 2021).", "By Löwdin's projections in the DFT code, Ir's d orbitals hold 8.19 electrons, and dxy + dx²−y² − (dxz + dyz)/2 − dz² is −0.06, with z along the axis of Vzz. These counts move charge from anions to cations, so they compare only between sites with like neighbours, and to about 0.03 electron. A positive imbalance makes Vzz more positive, but uneven p orbitals, which aren't counted, often outweigh it.", "The isomer shift is against Ir metal, from the density at the nucleus by a straight line that is fitted to the measured shifts of 7 sites. So few sites make the known error itself unsure, and five of them are complex ions, which we calculated in salts of our own choice."]}, "run_times": {"this_property": ["r²SCAN single point with electric field gradients (4 atoms, 16,000 k-points): 96 s on 4 vCPUs (Intel Xeon).", "r²SCAN single point with electric field gradients on a coarser k-mesh as a check (4 atoms, 6,400 k-points): 49 s on 4 vCPUs (Intel Xeon).", "r²SCAN single point (4 atoms, 3,456 k-points): 40 s on 4 vCPUs (AMD EPYC).", "Together these used 12 vCPU-minutes."]}}